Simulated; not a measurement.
{"material": "amorphous SiO₂/largely crystalline HfO₂ with an oxide layer of 75% Ge and 25% Y", "family": "dipole layers between amorphous silica and largely crystalline hafnia", "design": {"dopant": "Ge", "codopant": "Y", "share": 25}, "added_cations_1e14_per_cm2": {"Ge": 5.44, "Y": 1.81}, "method": "Learned potentials made this structure. NEP89 quenched the two films, and PET-MAD relaxed them, and then, with every mass set to 25 u, melted the middle of the stack at 5000 K, held it at 3200 K for 4.5 ps, cooled it to 1400 K in 9 ps and then to 100 K, and relaxed it. r²SCAN at 500 eV (PAW, Γ point, dipole correction) then relaxed it for up to 12 steps, towards 0.12 eV/Å. Atoms tagged 0 stayed where the potentials put them, and those tagged 2 moved as one body. The undoped stacks' and crystalline oxides' values were calculated beforehand in the DFT code, with the same PAW files. A threshold shift is the vacuum step of a blank, which is the same stack with a layer of HfO₂, less this stack's.", "check_against_measurements": "This method missed its check: for six elements, differences between mean shifts were 0.32 V off, where 0.25 was allowed and predicting no change gives 0.44. That supports a large change's direction, and not its size. The other quantities are unchecked. No measured shift was compared for Ge. Measured with Y alone, in other stacks: −0.14 V for 0.1 nm of its oxide, and −0.22 V for 0.7 nm (Zheng et al., IEEE Transactions on Electron Devices, 2022).", "limits": "There is no silicon channel, gate metal or fixed charge, and the layer was put at the interface by hand. The potentials have no explicit long-range electrostatics. PET-MAD's energies favour large dipoles more than r²SCAN's do, so it probably exaggerates differences between layers. The slab's free faces can set its gap. The melt's height is fixed by an assumed volume for each oxide, which the added thickness mostly repeats.", "note": "This is one small glass. Its step scatters from glass to glass by 0.6 to 1.2 V, depending on the layer, so only the mean of many is a prediction. A state's shares are as the DFT code divides it among the atoms, and another division would give other shares.", "zero_of_the_shifts": "The blank only adds HfO₂ to HfO₂, which should shift nothing, yet its vacuum step lies 0.26 ± 0.05 V from that of the stack with no layer, for an unknown cause. So the zero of these shifts is unsure by about that much, and those from the blank were mostly more negative than the measured ones. This layer's mean shift is negative from the blank and positive from the stack with no layer, so the calculation doesn't show which way it moves a threshold.", "threshold_shift_of_all_cells_V": {"mean": -0.084, "standard_error": 0.071, "cells": 126, "mean_from_the_stack_with_no_layer": 0.177}, "r2SCAN": {"vacuum_step_hafnia_less_silica_eV": -2.602, "slab_gap_eV": 3.272, "highest_filled_state_shares": {"O": 0.96, "Si": 0.02, "Hf": 0.0, "Ge": 0.02, "Y": 0.01}, "lowest_empty_state_shares": {"O": 0.42, "Si": 0.0, "Hf": 0.58, "Ge": 0.0, "Y": 0.0}, "threshold_shift_V": 1.233, "largest_force_left_eV_per_angstrom": 0.454, "dopants": {"Ge": {"effective_coordination_number": 3.95, "oxygen_bond_angstrom": 1.752, "share_of_its_oxygens_on_Si": 0.55, "share_of_its_oxygens_on_Hf": 0.2}, "Y": {"effective_coordination_number": 4.55, "oxygen_bond_angstrom": 2.202, "share_of_its_oxygens_on_Si": 0.6, "share_of_its_oxygens_on_Hf": 0.4}}, "Si_O_Si_bridges": 38, "oxygens_on_one_Si": 20, "O_O_bonds": 0}, "structure_from_the_learned_potentials": {"cell_angstrom": [10.5, 10.5, 29.0], "elements": "O O Si O O O O Si Si O O Si O O O Si O O Si Si Si O O Si O O O Si O O Si Si O O O O O Si Si O O O Si Si O O Si O O Si O O O O O O O O O Si O Si Si O O O O Si Si O O Si Hf O O O Hf Hf O O O Hf O Hf O Hf Hf O O Hf Hf O O O O Hf O O O O Hf Hf O Hf Hf O O O O O O O O O Hf Hf Hf Hf O O O O O Hf O O Hf O O O O Hf O O O Hf Hf O O O Hf O O O Ge O O O Ge O O O O O O Y Ge O O Ge O O Ge O Ge O Y", "tags": "10001011101011000110110111110011001110110101000100010101111001010000100011221212111121222222212221121212211211221112122212211111111212221122122111111111111111111111111", "positions_angstrom": [[7.722, 2.649, 12.572], [0.514, 7.755, 7.928], [7.578, 5.099, 5.967], [5.448, 2.96, 7.321], [9.245, 7.84, 12.052], [6.96, 9.418, 5.75], [8.386, 5.375, 16.42], [5.447, 3.525, 10.817], [2.622, 0.548, 9.393], [1.35, 4.02, 5.382], [3.992, 5.576, 16.116], [0.034, 3.964, 6.367], [1.217, 1.338, 9.567], [5.419, 8.334, 14.392], [3.249, 5.728, 5.613], [6.077, 6.374, 8.22], [7.47, 6.648, 5.393], [9.823, 6.232, 9.639], [8.006, 2.466, 10.997], [3.808, 7.034, 6.377], [5.366, 6.276, 11.221], [5.399, 4.773, 11.834], [5.039, 7.69, 5.548], [6.78, 10.382, 9.638], [9.569, 2.495, 10.579], [9.971, 10.377, 11.066], [6.984, 3.45, 10.25], [6.749, 7.978, 13.456], [6.71, 7.757, 7.654], [0.316, 5.029, 7.558], [10.182, 1.097, 9.985], [7.579, 4.02, 16.016], [4.504, 6.445, 7.751], [2.979, 3.756, 7.454], [7.714, 9.082, 9.962], [3.051, 0.259, 10.919], [3.685, 3.7, 13.933], [4.164, 3.02, 8.278], [2.214, 3.833, 13.194], [1.305, 7.111, 18.156], [4.05, 3.232, 5.13], [1.943, 5.932, 9.387], [5.555, 2.891, 5.714], [0.519, 7.843, 16.823], [9.461, 0.794, 8.561], [3.743, 1.508, 8.686], [9.966, 0.881, 7.031], [5.383, 10.178, 10.401], [0.534, 10.145, 6.719], [2.902, 4.169, 5.862], [2.411, 9.718, 8.458], [6.134, 6.281, 9.802], [6.595, 4.036, 5.202], [2.447, 4.551, 11.739], [0.008, 2.388, 6.754], [4.706, 0.188, 13.052], [6.241, 7.228, 12.146], [3.822, 6.732, 11.082], [1.212, 6.839, 11.695], [0.559, 6.25, 8.569], [9.084, 4.483, 5.801], [4.537, 0.541, 11.524], [1.488, 8.949, 7.372], [4.493, 3.912, 9.566], [8.576, 0.774, 6.221], [6.12, 1.372, 5.539], [6.996, 5.216, 7.502], [7.029, 0.372, 6.476], [2.383, 5.991, 10.969], [2.605, 8.134, 6.486], [6.599, 0.377, 8.1], [6.583, 7.89, 6.029], [3.548, 2.342, 18.327], [2.385, 9.034, 20.066], [6.57, 5.606, 23.862], [1.651, 0.358, 22.056], [8.637, 2.142, 18.577], [2.762, 9.105, 22.338], [8.742, 3.454, 14.993], [9.428, 3.856, 21.858], [4.88, 10.302, 18.792], [3.225, 5.737, 18.091], [7.201, 1.345, 15.12], [0.837, 3.72, 19.855], [4.128, 2.108, 23.826], [3.384, 9.266, 18.178], [0.176, 0.354, 23.443], [4.181, 0.358, 21.862], [9.377, 2.107, 23.818], [2.765, 2.107, 22.347], [8.012, 5.605, 22.334], [9.375, 5.61, 23.814], [6.572, 9.101, 23.863], [5.084, 2.3, 19.694], [1.319, 2.106, 23.87], [5.427, 0.352, 23.447], [4.179, 3.855, 21.863], [0.899, 5.597, 20.374], [2.322, 2.205, 20.295], [6.898, 3.853, 22.055], [5.281, 4.324, 20.124], [5.426, 7.352, 23.44], [7.366, 9.214, 20.16], [5.426, 3.854, 23.448], [8.014, 2.104, 22.34], [10.448, 1.792, 19.309], [3.623, 5.571, 20.094], [1.649, 3.856, 22.057], [7.682, 2.082, 20.252], [9.61, 4.057, 18.811], [9.426, 7.354, 21.851], [6.898, 0.354, 22.053], [1.586, 9.112, 16.776], [6.162, 4.326, 15.309], [7.969, 8.764, 18.181], [0.174, 3.855, 23.446], [5.943, 7.25, 16.104], [2.762, 5.607, 22.34], [1.318, 5.608, 23.864], [9.43, 0.359, 21.855], [7.425, 3.322, 17.472], [4.176, 7.353, 21.856], [6.571, 2.102, 23.866], [6.354, 0.449, 19.899], [9.579, 8.53, 17.067], [4.165, 2.502, 16.421], [1.152, 0.321, 19.902], [4.181, 7.517, 17.671], [2.11, 3.886, 18.276], [3.756, 10.142, 16.211], [10.314, 9.415, 19.634], [0.173, 7.355, 23.438], [9.178, 7.06, 19.181], [1.645, 7.356, 22.046], [4.128, 9.103, 23.813], [8.012, 9.104, 22.332], [8.225, 5.516, 18.491], [4.701, 4.328, 18.241], [6.896, 7.355, 22.045], [1.32, 9.102, 23.863], [0.443, 7.517, 20.036], [9.378, 9.106, 23.808], [4.127, 5.608, 23.818], [7.056, 5.25, 20.077], [4.408, 3.981, 15.477], [1.682, 10.076, 13.929], [6.573, 9.049, 16.625], [6.924, 6.975, 17.864], [0.948, 1.213, 13.857], [7.474, 9.397, 12.948], [0.556, 6.896, 15.586], [7.678, 0.405, 18.269], [9.733, 1.043, 13.662], [4.95, 2.126, 11.396], [1.322, 1.411, 15.629], [5.567, 10.491, 14.962], [10.014, 6.431, 11.365], [2.341, 0.64, 18.29], [7.453, 7.029, 14.588], [2.13, 10.33, 15.614], [9.405, 5.221, 12.39], [7.543, 0.967, 10.588], [8.591, 9.322, 11.478], [1.124, 4.452, 14.16], [8.335, 1.995, 14.042], [1.745, 2.29, 12.784], [9.816, 5.544, 14.473]]}, "structure_after_r2SCAN": {"cell_angstrom": [10.5, 10.5, 29.0], "elements": "O O Si O O O O Si Si O O Si O O O Si O O Si Si Si O O Si O O O Si O O Si Si O O O O O Si Si O O O Si Si O O Si O O Si O O O O O O O O O Si O Si Si O O O O Si Si O O Si Hf O O O Hf Hf O O O Hf O Hf O Hf Hf O O Hf Hf O O O O Hf O O O O Hf Hf O Hf Hf O O O O O O O O O Hf Hf Hf Hf O O O O O Hf O O Hf O O O O Hf O O O Hf Hf O O O Hf O O O Ge O O O Ge O O O O O O Y Ge O O Ge O O Ge O Ge O Y", "tags": "10001011101011000110110111110011001110110101000100010101111001010000100011221212111121222222212221121212211211221112122212211111111212221122122111111111111111111111111", "positions_angstrom": [[7.905, 2.709, 12.558], [0.514, 7.755, 7.928], [7.578, 5.099, 5.967], [5.448, 2.96, 7.321], [9.322, 7.932, 11.981], [6.96, 9.418, 5.75], [7.928, 5.744, 16.424], [5.462, 3.568, 10.82], [2.643, 0.545, 9.393], [1.35, 4.02, 5.382], [3.556, 5.329, 16.098], [0.034, 3.964, 6.367], [1.256, 1.368, 9.544], [5.786, 8.369, 14.493], [3.249, 5.728, 5.613], [6.077, 6.374, 8.22], [7.47, 6.648, 5.393], [9.812, 6.241, 9.612], [8.068, 2.555, 10.966], [3.808, 7.034, 6.377], [5.393, 6.33, 11.231], [5.404, 4.822, 11.836], [5.039, 7.69, 5.548], [6.823, 10.438, 9.64], [9.609, 2.607, 10.475], [10.027, 10.533, 11.113], [7.006, 3.529, 10.276], [6.971, 8.031, 13.383], [6.71, 7.757, 7.654], [0.316, 5.029, 7.558], [10.218, 1.186, 9.948], [7.464, 4.205, 16.004], [4.504, 6.445, 7.751], [2.979, 3.756, 7.454], [7.805, 9.165, 9.926], [3.105, 0.269, 10.917], [3.693, 3.625, 13.81], [4.164, 3.02, 8.278], [2.221, 3.832, 13.075], [1.797, 7.331, 18.148], [4.05, 3.232, 5.13], [1.954, 5.982, 9.375], [5.555, 2.891, 5.714], [0.921, 7.976, 16.804], [9.461, 0.794, 8.561], [3.743, 1.508, 8.686], [9.966, 0.881, 7.031], [5.461, 10.209, 10.458], [0.534, 10.145, 6.719], [2.902, 4.169, 5.862], [2.411, 9.718, 8.458], [6.149, 6.32, 9.809], [6.595, 4.036, 5.202], [2.49, 4.565, 11.644], [0.008, 2.388, 6.754], [4.754, 0.244, 13.09], [6.276, 7.279, 12.169], [3.843, 6.786, 11.097], [1.226, 6.844, 11.702], [0.559, 6.25, 8.569], [9.084, 4.483, 5.801], [4.581, 0.576, 11.545], [1.488, 8.949, 7.372], [4.508, 3.92, 9.562], [8.576, 0.774, 6.221], [6.12, 1.372, 5.539], [6.996, 5.216, 7.502], [7.029, 0.372, 6.476], [2.411, 6.035, 10.945], [2.605, 8.134, 6.486], [6.599, 0.377, 8.1], [6.583, 7.89, 6.029], [3.775, 2.483, 18.3], [2.711, 9.173, 20.032], [6.95, 5.783, 23.832], [2.031, 0.535, 22.026], [8.927, 2.396, 18.569], [3.142, 9.282, 22.308], [8.737, 3.837, 14.993], [9.808, 4.033, 21.828], [5.314, 10.17, 18.831], [3.508, 5.859, 17.968], [7.338, 1.675, 15.144], [1.108, 3.893, 19.851], [4.508, 2.285, 23.796], [3.789, 9.288, 18.071], [0.555, 0.531, 23.413], [4.561, 0.536, 21.832], [9.756, 2.284, 23.787], [3.145, 2.284, 22.317], [8.392, 5.782, 22.304], [9.755, 5.787, 23.783], [6.951, 9.278, 23.832], [5.353, 2.392, 19.626], [1.699, 2.283, 23.84], [5.806, 0.529, 23.417], [4.558, 4.032, 21.833], [1.233, 5.764, 20.368], [2.593, 2.332, 20.272], [7.277, 4.03, 22.025], [5.584, 4.455, 20.034], [5.805, 7.53, 23.41], [7.841, 9.46, 20.207], [5.806, 4.031, 23.418], [8.394, 2.282, 22.31], [10.752, 1.941, 19.222], [3.962, 5.682, 20.069], [2.028, 4.033, 22.027], [7.984, 2.296, 20.243], [9.876, 4.292, 18.811], [9.805, 7.531, 21.821], [7.278, 0.531, 22.023], [2.143, 9.035, 16.49], [6.049, 4.348, 15.27], [8.572, 9.084, 18.265], [0.553, 4.032, 23.416], [6.664, 7.518, 16.177], [3.142, 5.784, 22.31], [1.697, 5.785, 23.834], [9.809, 0.536, 21.825], [7.676, 3.546, 17.47], [4.556, 7.53, 21.826], [6.95, 2.279, 23.836], [6.674, 0.597, 19.883], [10.168, 8.922, 17.104], [4.293, 2.51, 16.4], [1.505, 0.477, 19.849], [4.645, 7.541, 17.453], [2.374, 4.018, 18.311], [4.208, 10.25, 16.155], [10.624, 9.579, 19.639], [0.553, 7.532, 23.408], [9.673, 7.197, 19.077], [2.025, 7.533, 22.016], [4.508, 9.28, 23.783], [8.392, 9.281, 22.302], [8.466, 5.777, 18.468], [5.008, 4.462, 18.154], [7.276, 7.532, 22.015], [1.7, 9.279, 23.832], [0.877, 7.692, 20.015], [9.757, 9.283, 23.778], [4.506, 5.785, 23.788], [7.351, 5.437, 20.032], [4.308, 3.944, 15.385], [1.889, 10.118, 13.833], [7.373, 9.281, 16.465], [7.358, 7.465, 18.117], [1.132, 1.246, 13.863], [7.57, 9.509, 12.875], [0.559, 6.822, 15.807], [7.99, 0.64, 18.277], [9.891, 1.209, 13.951], [4.996, 2.159, 11.41], [1.762, 1.45, 15.553], [5.963, 10.585, 14.832], [10.025, 6.477, 11.312], [2.73, 0.679, 18.259], [7.901, 7.177, 14.401], [2.604, 10.387, 15.442], [9.395, 5.265, 12.32], [7.587, 1.057, 10.562], [8.685, 9.426, 11.421], [1.14, 4.461, 14.048], [8.53, 2.281, 14.095], [1.74, 2.3, 12.654], [9.917, 5.701, 14.345]]}, "run_times": ["melt and quench of 2 cells with the learned potential PET-MAD, 64 runs (167 atoms): 2,322 to 6,673 s each on 4 vCPUs (AMD EPYC, Intel Xeon).", "r²SCAN relaxation, 127 runs (167 atoms): 107 to 737 s each on 16 vCPUs (AMD EPYC, Intel Xeon).", "HSE06 single point, 4 runs (167 atoms): 471 to 529 s each on 16 vCPUs (AMD EPYC)."]}